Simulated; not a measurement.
{"formula": "CdCr2O4", "space_group": "Fd-3m", "property": "the optical frequencies, with the atoms that move in each", "method": {"name": "lattice dynamics at Γ, starting from the crystal as relaxed in B3LYP", "program": "our DFT code", "run_in": "B3LYP", "as_run": ["Our DFT code calculated the vibrations at Γ by perturbation theory in B3LYP, for the relaxed crystal, in its magnetic order and averaged over that order's domains. The force constants come from a coarser k-mesh than usual, on which soft polar vibrations come out too soft."], "in_general": "The harmonic frequencies at the zone centre of the primitive cell are calculated in the ground state's own method and magnetic order, for a metal or an insulator. They leave out the longitudinal shift, anharmonicity and the rest of the zone, so they can't show that a crystal is stable. Against 15 or more crystals' measurements, r²SCAN's and HSE06's highest frequency was typically 2 or 3% off, more if soft. Our DFT code gives the force constants, or VASP the forces on displaced atoms, from which our own scripts take them. The scripts impose the crystal's symmetry and the acoustic sum rule, and find the modes."}, "notes": ["Our DFT code calculated the vibrations at Γ by perturbation theory in B3LYP, for the relaxed crystal, in its magnetic order and averaged over that order's domains. The force constants come from a coarser k-mesh than usual, on which soft polar vibrations come out too soft."], "structure": {"origin_choice": 2, "cell": {"a": 8.679}, "sites": [["Cd", "8a", 0.125, 0.125, 0.125], ["Cr", "16d", 0.5, 0.5, 0.5], ["O", "32e", 0.2687, 0.2687, 0.2687]], "relaxed_in": "B3LYP", "starting_structure": "a measured one from the Crystallography Open Database"}, "values": {"lowest_optical_vibration_at_Γ_in_cm⁻¹": 133, "highest_vibration_at_Γ_without_the_longitudinal_shift_in_cm⁻¹": 688}, "notes_on_the_results": {"notes": ["Optical vibrations at Γ in cm⁻¹, each with the element that has the largest share of its kinetic energy: 133 (×3, 97% Cd), 154 (×3, 53% Cd), 207 (×3, 78% Cr), 299 (×2, 100% Cr), 357 (×3, 84% Cr), 387 (×3, 100% O), 398 (×3, 78% O), 431 (×2, 100% O), 438 (×3, 67% O), 457 (100% Cr), 459 (×2, 100% O), 481 (×3, 98% O), 582 (×3, 84% O), 589 (×3, 99% O), 655 (100% O), 688 (100% O). In a polar crystal these are the transverse frequencies.", "Each element's frequency in cm⁻¹, if one of its atoms moved in every primitive cell, all in step, with the other atoms held, as a root mean square over sites and directions: Cd 157, Cr 326 and O 481. The root mean square of all the frequencies at Γ, with the three acoustic ones as zero, is 407 cm⁻¹."]}, "run_times": {"this_calculation": ["Our DFT code, B3LYP DFPT Γ-point phonons with their ground state (28 atoms, 18 k-points, spin-polarised): 48 min on 32 vCPUs (AMD EPYC)."]}}